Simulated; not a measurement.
{"series": "Light atoms in amorphous W₄N", "what_changes": "the guest", "about": "These values are gathered from the members' own records, and the series may have further members that aren't given here. A pair of members is compared in the methods that have both. The methods disagree on it if two put it in opposite orders, each by more than any stated margin, and it's otherwise too close to tell if one is within that margin. Signs are counted likewise. A percentage is null where the mean size is within the margin. Agreement between methods doesn't show that they're right.", "quantities": [{"quantity": "the solution energy at a cell's lowest site, from the element's gas (or diamond, or α-boron), in eV"}, {"quantity": "the activation energy of permeation: the highest saddle on the lowest endless chain, from the element's gas (or diamond, or α-boron), in eV"}, {"quantity": "the activation energy of diffusion: the highest saddle on the lowest endless chain, over the lowest site, in eV", "methods_and_checks": ["Plane-wave PAW DFT in VASP 6.6.1, as means over periodic cells of 100 to 120 atoms that learned potentials quenched. The learned potential PET-MAD-S 1.6 mapped the guest's sites and hops. r²SCAN chose among them, and relaxed the lowest site and the highest saddle. PBEsol and RPBE are single points on those structures, scaled to their own volumes of the host, and may themselves prefer others. No value includes vibrations, and the search can miss a lower site or chain. Between the cells of one glass, the activation energy of diffusion has a standard deviation of about 15%. The solution energy's is 0.06 eV for H in alloys and 0.2 eV in nitrides and carbides (of a typical 0.4 eV), 0.2 to 0.3 eV for N, O and F (about 10%), 0.3 to 0.4 eV for B, C and Cl (35 to 50%), and 0.2, 0.45 and 0.7 eV for He, S and Ar (about 20%). Br's is 0.7 eV, as large as its typical value. A smaller difference between two hosts may be chance. This sort of case hasn't been checked against measurements. For H in metallic glasses, the same calculation mostly gave barriers that were too high, by 30 to 80%, and too low a D."], "agreement": {"margin": 0.05, "all methods": {"on_each_pair's_order": {"agree": 14, "disagree": 0, "too_close_to_tell": 1}}}}]}